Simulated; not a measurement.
{"defect": "interstitial H", "place": "1.1 Å from the electrode's outer plane at interface 1", "stack": "amorphous Ta₂O₅ between TiN(001) electrodes", "series": ["Interstitial H, in a stack of amorphous Ta₂O₅ between TiN(001) electrodes, by its depth", "Interstitials at interface 1, in a stack of amorphous Ta₂O₅ between TiN(001) electrodes, by the element", "Interstitial H at the interface, for amorphous Ta₂O₅ between electrodes, by the electrode"], "model": "The clean cell has 270 atoms and an area of 116 Å², with sides of 10.8 and 10.8 Å. It repeats the electrode and the oxide with no vacuum, so it's a shorted capacitor with two interfaces, whose outer planes of metal are 18.3 Å apart. The electrode is 5 atomic planes of rock-salt TiN(001). It has r²SCAN's lattice. The oxide has its exact formula, with no further oxygen for the electrode. So thin a glass lies partly in layers along the electrodes. The learned potential PET-MAD melted the oxide and cooled it over 19 ps to its bulk's density, with springs that kept the electrode whole and the layers from mixing. r²SCAN took the lowest of 3 such stacks, tried 28 local disturbances on it (none of the last round lowered it by over 0.06 eV), and relaxed its atoms and period. It is one model, and a real interface has many structures. A barrier comes from a straight line through the oxide's inner potentials, extended towards the metal, though in a glass they can bend. ", "method": "Plane-wave PAW DFT, with waves that fade out about a cutoff of 510 eV and end at 561, a shifted 2×2×1 k-mesh and 0.2 eV of Gaussian smearing, extrapolated to none. The meta-GGA r²SCAN relaxed all the atoms. The screened hybrid HSE06, the meta-GGA LAK and the GGA PBEsol are single points on its structures. Each functional's last run had a search for lower electronic states, and a free spin unless a note says otherwise. A hybrid gives the oxide the widest gap of these, and is the least suited to the metal. The learned potential PET-MAD tried it in 14 voids of this region, and relaxed 28 more starts around the best. r²SCAN relaxed 5 of the resulting forms. Before r²SCAN's lowest form was chosen, another learned potential relaxed 64 distortions of the best so far, and r²SCAN relaxed 3 of the new forms that it gave. The lattice is the clean stack's. Every formation energy includes r²SCAN's step to a 4×4×1 mesh, which is −0.02 eV. The oxide's band edges are its bulk's in the same functional, lined up by the potential at its inner atoms. A glass's lie in the tails of its bands. The cell is neutral, so any charge on the defect comes from the electrodes, whose Fermi level sets it. Every value is for this cell's 8.6 × 10¹³ defects per cm², with no correction to a lone defect. Inside the oxide that density favours smaller charges, lowers a positive defect's levels and raises a negative one's. No value has vibrations or temperature.", "known_errors": "Against 10 measured barriers for electrons, in stacks with stoichiometric interfaces, HSE06 was 1.34 eV off on average (42% of their size), mostly too low. That failed our check, as it did no better between like cases than predicting no change. Against 8 measured barriers for electrons, in stacks with oxidised interfaces, HSE06 was 0.80 eV off on average (25% of their size), mostly too low. That failed our check, as it did no better between like cases than predicting no change. A defect's shift of the barrier had the measured sign in 9 of 9 cases in HSE06, as a median over sites, though 7 of those medians were under 0.1 eV. No formation energy or size of a shift was checked. Where this model's barriers differ from a real gate's, a defect inside the oxide can take another charge there, and its energy differs by about its charge times that. In r²SCAN, doubling the cell's area (at one k-point) lowered the formation energies of charged defects inside the oxide by 0.07 to 0.21 eV in HfO₂ (four cases, averaging 3.5% of their mean size) and by 0.4 to 0.5 eV in SiO₂ (three, 23%). It moved two in amorphous Al₂O₃ by −0.1 and +0.7 eV, the second of which had rebuilt the small cell's glass, and two at an interface by up to 0.06 eV. A harder search, from other random starts, agreed within 0.02 eV in 22 of 23 sampled cases, and lowered one O vacancy in a glass by 1.4 eV (23%). Both used only PET-MAD. Further starts from another learned potential lowered 5 of 50 cases by over 0.1 eV, by a median of 0.4 eV (19%) and up to 4.8, and the method says whether this case had those. No search annealed, so a lower form can still be missed, above all in a glass.", "notes": ["In HSE06, LAK, r²SCAN and PBEsol the oxide's inner atoms hold a little charge at the Fermi level, in the tails of the electrode's states or in states of their own."], "conventions": "A formation energy exchanges atoms with H₂ molecules. Edges and peaks count from the Fermi level, and the near atoms' places from the defect, with z rising through the oxide from interface 1 to 2. The barrier runs from the Fermi level to the oxide's conduction edge. The bands' shift fades towards a far electrode because the two are shorted. The barrier's shift follows that of the bands back to the nearer interface, and a positive one raises the electrode's effective work function. A peak is one in the density of Kohn–Sham states on the oxide's atoms near the defect, between −5 and +2.8 eV, and isn't a charge transition level. An orbital of both spins that lay wholly on those atoms would count as two states.", "formation_energy_eV": {"HSE06": 0.45, "LAK": 0.56, "r²SCAN": 0.46, "PBEsol": 0.18}, "electron_barrier_of_the_clean_interface_eV": {"HSE06": 0.53, "LAK": 0.4, "r²SCAN": 0.38, "PBEsol": 0.34}, "shift_of_that_barrier_eV": {"HSE06": -0.04, "LAK": -0.03, "r²SCAN": -0.03, "PBEsol": -0.03}, "agreement_of_the_functionals": {"formation_energy": "the same sign in all, with a spread of 0.38 eV, or 92% of its mean size", "shift_of_the_barrier": "the same sign in all, with a spread of 0.01 eV"}, "relaxed_structure": {"r²SCAN": {"bonds_angstrom": {"H271": {"N105": 1.02}}, "largest_move_of_a_host_atom_angstrom": {"within 5 Å": 0.13, "beyond": 0.03}, "near_atoms_angstrom": {"H271": [0.0, 0.0, 0.0], "N105": [-0.04, -0.01, -1.02], "O251": [-0.47, 2.03, 0.94], "O199": [-2.02, -0.46, 1.01], "O178": [1.98, 0.72, 1.12], "Ti130": [2.17, 0.34, -1.07], "Ti109": [0.41, -2.19, -1.16], "Ti123": [-0.51, 2.19, -1.15], "Ti110": [-2.24, -0.45, -1.1], "O222": [0.25, -2.29, 1.16], "Ta149": [-2.43, 1.54, 1.0], "Ta237": [1.4, 2.6, 0.96], "N115": [2.43, -1.66, -1.1], "N111": [1.62, 2.51, -1.04], "Ta226": [-1.78, -2.41, 1.12], "N107": [-1.71, -2.51, -0.99], "Ti81": [-0.05, 0.0, -3.2]}}}, "other_minima_without_the_electronic_search": {"r²SCAN": [{"eV_higher": 0.05, "bonded_to": "one N"}, {"eV_higher": 0.37, "bonded_to": "one O"}, {"eV_higher": 0.58, "bonded_to": "one Ta and one Ti"}, {"eV_higher": 0.81, "bonded_to": "one O"}, {"eV_higher": 0.89, "bonded_to": "one O"}]}, "electrons": {"HSE06": {"oxide_edges_nearest_the_defect_in_the_clean_stack_eV": {"valence": -4.25, "conduction": 0.53}, "those_edges_as_the_layer_of_defects_shifts_them_eV": {"valence": -4.28, "conduction": 0.5}, "peaks_that_it_adds_in_that_gap": "none found", "bader_electrons_gained_by_the_electrode": 0.34, "bader_charges": {"H271": 0.42, "N105": -1.73}, "their_changes_from_the_clean_stack": {"N105": 0.02}, "spin_on_the_near_atoms_muB": 0.0, "shift_of_the_oxide's_bands_eV_by_distance_from_that_interface": {"4 Å": -0.03, "7 Å": -0.02, "9 Å": -0.01, "12 Å": 0.0, "14 Å": 0.01}}, "LAK": {"oxide_edges_nearest_the_defect_in_the_clean_stack_eV": {"valence": -3.52, "conduction": 0.4}, "those_edges_as_the_layer_of_defects_shifts_them_eV": {"valence": -3.54, "conduction": 0.38}, "peaks_that_it_adds_in_that_gap": "none found", "bader_electrons_gained_by_the_electrode": 0.34, "bader_charges": {"H271": 0.41, "N105": -1.72}, "their_changes_from_the_clean_stack": {"N105": 0.05}, "spin_on_the_near_atoms_muB": 0.0, "shift_of_the_oxide's_bands_eV_by_distance_from_that_interface": {"4 Å": -0.02, "7 Å": -0.02, "9 Å": -0.01, "12 Å": 0.0, "14 Å": 0.01}}, "r²SCAN": {"oxide_edges_nearest_the_defect_in_the_clean_stack_eV": {"valence": -3.34, "conduction": 0.38}, "those_edges_as_the_layer_of_defects_shifts_them_eV": {"valence": -3.36, "conduction": 0.36}, "peaks_that_it_adds_in_that_gap": "none found", "bader_electrons_gained_by_the_electrode": 0.33, "bader_charges": {"H271": 0.41, "N105": -1.7}, "their_changes_from_the_clean_stack": {"N105": 0.01}, "spin_on_the_near_atoms_muB": 0.0, "shift_of_the_oxide's_bands_eV_by_distance_from_that_interface": {"4 Å": -0.02, "7 Å": -0.02, "9 Å": -0.01, "12 Å": 0.0, "14 Å": 0.01}}, "PBEsol": {"oxide_edges_nearest_the_defect_in_the_clean_stack_eV": {"valence": -2.92, "conduction": 0.34}, "those_edges_as_the_layer_of_defects_shifts_them_eV": {"valence": -2.94, "conduction": 0.32}, "peaks_that_it_adds_in_that_gap": "none found", "bader_electrons_gained_by_the_electrode": 0.34, "bader_charges": {"H271": 0.42, "N105": -1.63}, "their_changes_from_the_clean_stack": {"N105": -0.02}, "spin_on_the_near_atoms_muB": 0.0, "shift_of_the_oxide's_bands_eV_by_distance_from_that_interface": {"4 Å": -0.02, "7 Å": -0.01, "9 Å": -0.01, "12 Å": 0.0, "14 Å": 0.01}}}, "run_times": ["survey of an interstitial's places with the learned potential PET-MAD (271 atoms): 97 s on 16 vCPUs (Intel Xeon).", "search of the defect's forms with the learned potential PET-MAD (271 atoms): 722 s on 16 vCPUs (Intel Xeon).", "relaxation with r²SCAN, 9 runs (270 to 271 atoms): 133 to 1,492 s each on 16 vCPUs (AMD EPYC, Intel Xeon, Intel Xeon 6975P-C).", "single point with r²SCAN, 4 runs (270 to 271 atoms): 274 to 1,008 s each on 32 vCPUs (AMD EPYC, AMD EPYC 9755, Intel Xeon).", "relaxations with a learned potential, and not DFT (271 atoms): 10 s on one shared H100.", "single point with HSE06 (270 atoms): 236 s on one H200.", "run in the DFT code that needed a larger machine (271 atoms): 6,258 s on 60 vCPUs (AMD EPYC).", "single point with HSE06 (271 atoms): 571 s on one H100.", "single point with LAK, 2 runs (270 to 271 atoms): 605 to 3,155 s each on 32 vCPUs (AMD EPYC, Intel Xeon).", "single point with PBEsol, 2 runs (270 to 271 atoms): 385 to 656 s each on 32 vCPUs (AMD EPYC)."]}